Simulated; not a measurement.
{"formula": "Zr2CoIrAs2", "space_group": "Pm", "property": "relaxed structure and formation energy", "method": {"name": "r²SCAN", "program": "dft", "known_error": "On compounds other than oxides and halides in our tests, it missed measured formation enthalpies by 0.06 eV per atom and volumes by 1.6% on average. Its competing phases and elements may have used any of our builds. Put on one zero, their energies agreed within 0.13 meV per atom in nine of ten, but about one magnetic run in fifty ended in another state."}, "notes": ["A learned potential took the relaxation's first steps, and DFT finished it. No distortion of lower symmetry was looked for, except any that an order of spins or orbitals brings, so the crystal may be unstable against one.", "The values with spin–orbit coupling rest on a further run, with no atom moved. All the others leave it out.", "The hull is built from a list of measured and predicted phases of these elements, in the same method. Most of those were relaxed by a learned potential and then loosely by DFT, which in a few left the potential's cell as it was.", "In our tests the cohesive energies of 22 transition metals missed by 0.4 eV per atom on average, and a compound carries its elements' errors in proportion.", "A label such as Zr1 counts that element's sites, in the structure's order.", "Our list of phases has no other structure of this formula, so none was compared.", "r²SCAN puts the magnetic metals Cr, Fe and Co too low in energy beside many of their compounds, so one that has been made can seem unstable, most of all where that element is among its competing phases. In our tests, the formation energies of CoSb, Co₂P, Zr₂Co, HfCo₂, FeGe, FeSi and Cr₃Si lay about 0.1 to 0.2 eV per atom above measured ones, but those of Pt's alloys with Cr or Fe (CrPt₃, FePt, FePt₃ and Fe₃Pt) lay about as far below.", "The gap in r²SCAN is typically 20 to 30% too narrow, by our tests."], "values": {"formation_energy_eV_per_atom": -0.952, "energy_above_hull_meV_per_atom": 25, "cohesive_energy_eV_per_atom": 5.78, "band_gap_eV": 1.2, "gap_is_direct": false, "least_direct_gap_eV": 1.36, "density_g_per_cm3": 9.1, "volume_Å3_per_atom": 17.75, "magnetic_order": "none", "formation_energy_with_spin_orbit_eV_per_atom": -0.946, "band_gap_with_spin_orbit_eV": 1.11, "least_direct_gap_with_spin_orbit_eV": 1.27, "dimensions_of_bonding": 3, "is_polar": true, "nearest_neighbours_Å": {"Co–As": 2.48, "Zr–Co": 2.5, "Ir–As": 2.6}, "neighbours": {"Zr1": "4 Co (1 at 2.52 and 3 at 2.57 Å) and 6 As (1 at 2.91 and 5 at 2.93 Å)", "Zr2, Zr5 and Zr8": "2 Co at 2.52 to 2.54 Å, 2 Ir at 2.64 to 2.67 Å and 6 As at 2.85 to 3.16 Å", "Zr3, Zr4 and Zr6": "1 Co at 2.50 to 2.52 Å, 3 Ir at 2.62 to 2.66 Å and 6 As at 2.92 to 3.13 Å", "Zr7": "3 Co (2 at 2.55 and 1 at 2.56 Å), 1 Ir at 2.62 Å and 6 As at 2.89 to 3.04 Å", "Co1, Co2, Co3 and Co4": "4 Zr at 2.50 to 2.57 Å and 4 As at 2.48 to 2.59 Å [CoAs₄ tetrahedron]", "Ir1, Ir2, Ir3 and Ir4": "4 As at 2.60 to 2.67 Å and 4 Zr at 2.62 to 2.67 Å [IrAs₄ tetrahedron]", "As1": "1 Co at 2.56 Å, 3 Ir (2 at 2.61 and 1 at 2.62 Å) and 6 Zr (1 at 2.92, 2 at 2.95 and 3 at 3.10 Å)", "As2 and As8": "3 Co at 2.56 to 2.59 Å, 1 Ir at 2.66 to 2.67 Å and 6 Zr at 2.89 to 2.99 Å", "As3, As4 and As6": "2 Co at 2.49 to 2.57 Å, 2 Ir at 2.60 to 2.62 Å and 6 Zr at 2.85 to 3.16 Å", "As5": "3 Co (1 at 2.48 and 2 at 2.57 Å), 1 Ir at 2.62 Å and 6 Zr at 2.87 to 3.04 Å", "As7": "4 Ir (1 at 2.60, 2 at 2.61 and 1 at 2.63 Å) and 6 Zr at 3.03 to 3.09 Å"}, "lowest_mixture_of_other_formulas": [{"formula": "ZrCoAs", "space_group": "F-43m", "share_of_atoms": 0.5, "formation_energy_eV_per_atom": -0.89, "structure_is_by_analogy": true}, {"formula": "ZrIrAs", "space_group": "F-43m", "share_of_atoms": 0.5, "formation_energy_eV_per_atom": -1.063, "structure_is_from": "the Materials Project"}], "energy_above_that_mixture_meV_per_atom": 25}, "structure": {"cell": {"a": 7.327, "b": 4.216, "c": 13.997, "beta": 99.78}, "sites": [["Zr", "1a", 0, 0, 0], ["Zr", "1a", 0.2387, 0, 0.7501], ["Zr", "1a", 0.488, 0, 0.5035], ["Zr", "1a", 0.7461, 0, 0.2418], ["Zr", "1b", 0.0097, 0.5, 0.5059], ["Zr", "1b", 0.2449, 0.5, 0.2415], ["Zr", "1b", 0.5029, 0.5, 0.0057], ["Zr", "1b", 0.7641, 0.5, 0.7584], ["Co", "1a", 0.1851, 0, 0.5663], ["Co", "1a", 0.6884, 0, 0.0604], ["Co", "1a", 0.9402, 0, 0.8173], ["Co", "1b", 0.1855, 0.5, 0.0595], ["Ir", "1a", 0.4343, 0, 0.3108], ["Ir", "1b", 0.4382, 0.5, 0.8157], ["Ir", "1b", 0.6881, 0.5, 0.5671], ["Ir", "1b", 0.9361, 0.5, 0.3122], ["As", "1a", 0.1237, 0, 0.3805], ["As", "1a", 0.3707, 0, 0.1182], ["As", "1a", 0.6345, 0, 0.8802], ["As", "1a", 0.882, 0, 0.631], ["As", "1b", 0.1217, 0.5, 0.8798], ["As", "1b", 0.3674, 0.5, 0.6269], ["As", "1b", 0.6239, 0.5, 0.3766], ["As", "1b", 0.8737, 0.5, 0.1184]], "relaxed_in": "r²SCAN", "before_relaxation": {"source": "a calculated one from the Open Quantum Materials Database", "space_group": "Pm", "cell": {"a": 7.376, "b": 4.243, "c": 14.095, "beta": 99.76}, "sites": [["Zr", "1a", 0, 0, 0], ["Zr", "1a", 0.2388, 0, 0.7498], ["Zr", "1a", 0.4897, 0, 0.5033], ["Zr", "1a", 0.7475, 0, 0.2419], ["Zr", "1b", 0.0113, 0.5, 0.5058], ["Zr", "1b", 0.2461, 0.5, 0.2415], ["Zr", "1b", 0.5026, 0.5, 0.0056], ["Zr", "1b", 0.7641, 0.5, 0.7583], ["Co", "1a", 0.1865, 0, 0.5659], ["Co", "1a", 0.6885, 0, 0.0604], ["Co", "1a", 0.9401, 0, 0.8171], ["Co", "1b", 0.1853, 0.5, 0.0594], ["Ir", "1a", 0.4358, 0, 0.3107], ["Ir", "1b", 0.4379, 0.5, 0.8155], ["Ir", "1b", 0.6894, 0.5, 0.5669], ["Ir", "1b", 0.9376, 0.5, 0.3123], ["As", "1a", 0.1253, 0, 0.3806], ["As", "1a", 0.3711, 0, 0.1182], ["As", "1a", 0.6345, 0, 0.8801], ["As", "1a", 0.8828, 0, 0.6305], ["As", "1b", 0.1214, 0.5, 0.8796], ["As", "1b", 0.3687, 0.5, 0.6268], ["As", "1b", 0.6254, 0.5, 0.3766], ["As", "1b", 0.874, 0.5, 0.1184]]}}, "notes_on_the_results": {"notes": ["Through its 6 As, each Zr shares faces with 1 to 4 Co and 0 to 3 Ir, edges with 12 Zr, and corners with 6 Zr (Zr–As–Zr 177 to 180°), 2 to 8 Co and 4 to 10 Ir. Through its 4 As, each Co shares faces with 4 Zr, and corners with 12 Zr, 3 to 8 Co (Co–As–Co 110 to 111°) and 4 to 9 Ir. Through its 4 As, each Ir shares faces with 4 Zr, and corners with 12 Zr, 4 to 9 Co and 3 to 8 Ir (Ir–As–Ir 107 to 111°).", "The formation energy is relative to ω-Zr (lower in r²SCAN than its usual form), ferromagnetic fcc Co (lower in r²SCAN than its usual form), fcc Ir and black As (not its usual form).", "No moments survive from a start with parallel spins.", "The band gap is indirect, from Γ to the zone-boundary point k = (0.5, 0.5, 0). The least direct gap lies at the zone-boundary point k = (0.5, 0.5, −0.5). Here k is in the reciprocal axes of the conventional cell."]}, "run_times": {"relaxation_and_ground_state": ["The learned potential PET-OMat, first guess at the structure, which DFT may not use (24 atoms): 10 s on 4 vCPUs (AMD EPYC).", "r²SCAN single point, 2 runs (24 atoms): 26 s (18 k-points) and 65 s (24 k-points, spin-polarised) on 4 vCPUs (AMD EPYC).", "r²SCAN single point (24 atoms, 100 k-points): 16 s on 16 vCPUs (AMD EPYC).", "r²SCAN relaxation (24 atoms, 24 k-points, 4 steps): 19 s on 16 vCPUs (AMD EPYC).", "r²SCAN single point with band energies, 2 runs (24 atoms, 24 k-points): 20 s (bands at 26 k-points) and 36 s (bands at 69 k-points) on 16 vCPUs (AMD EPYC).", "r²SCAN+SOC single point with band energies (24 atoms, 18 k-points, bands at 11 k-points): 41 s on 16 vCPUs (AMD EPYC).", "Together these used 42 vCPU-minutes."]}}